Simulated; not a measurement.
{"formula": "V3Mo2Cr2", "space_group": "C2/m", "property": "orbital make-up of the electronic states", "method": {"name": "r²SCAN, with Löwdin's projections of the states", "program": "our DFT code", "known_error": "In our tests on 61 crystals, our DFT code and VASP agreed within 0.05 eV on a centre and 1 point on a share nine times in ten, but another choice of orbitals often changes a share by 10 to 60% of itself, and typically moves a centre by 0.1 eV, or by 0.3 for an early metal's d and 0.7 for a metal's p."}, "notes": ["Our DFT code projects the states on free atoms' orbitals, made orthogonal by Löwdin's method, and our own script averages over energy, so counts and shares are approximate.", "A shell's centre is the mean energy of the middle 80% of its filled states, over all its element's atoms, and its marks are the means around their 10% and 90% points. Its count includes its share of the bonds, so a formally empty shell has one too.", "Energies are from the Fermi level, and states are counted down to −17 eV. A shell may have gaps between its marks, so its centre is a mean and needn't be a level. Weight in a distant band can pull a mark far out, and the centre too.", "Densities of states are of both spins, and are converged to about 5%, except beside narrow peaks and in dips. Those at the Fermi level are averaged over about 0.1 eV, so beside a steep edge they take in its tail.", "The rest of the states lies in shells that aren't named, such as most elements' outer s, or in no orbital, as between the atoms. Most metals' empty p shells aren't projected on, so their neighbours' counts and shares take in part of that weight.", "The remaining notes are on the crystal's structure and ground state.", "r²SCAN puts the magnetic metals Cr, Fe and Co too low in energy beside many of their compounds, so one that has been made can seem unstable, most of all where that element is among its competing phases.", "A non-collinear magnetic order, of which none was calculated, may be lower.", "r²SCAN can give a metal moments that are too large, or that the real one lacks, and can choose the wrong order."], "structure": {"cell": {"a": 17.369, "b": 4.239, "c": 2.624, "beta": 94.93}, "sites": [["V", "2a", 0, 0, 0], ["V", "4i", 0.138, 0, 0.4232], ["Mo", "4i", 0.2877, 0, 0.8638], ["Cr", "4i", 0.4318, 0, 0.29]], "relaxed_in": "r²SCAN", "starting_structure": "a calculated one from the Alexandria database"}, "values": {"filled_shells": {"V 3d": {"electrons_per_atom": 3.9, "centre_eV": -1.44, "lower_mark_eV": -3.3, "upper_mark_eV": -0.3}, "Mo 4d": {"electrons_per_atom": 5.3, "centre_eV": -2.58, "lower_mark_eV": -4.3, "upper_mark_eV": -0.8}, "Cr 3d": {"electrons_per_atom": 5.1, "centre_eV": -1.78, "lower_mark_eV": -3.2, "upper_mark_eV": -0.6}}, "states_at_the_fermi_level_per_eV_per_atom": 0.78, "mean_states_per_eV_per_atom_in_ranges_from_the_fermi_level": {"−1.5 to 0 eV": 1.43, "−0.3 to 0 eV": 1.06, "0 to 0.3 eV": 0.57, "0 to 1.5 eV": 0.63}, "shares_at_the_fermi_level_percent": {"V 3d": 52, "Cr 3d": 18, "Mo 4d": 14, "the rest": 16}, "states_at_the_fermi_level_per_eV_per_atom_of_its_element": {"V 3d": 0.95, "Mo 4d": 0.39, "Cr 3d": 0.49}}, "ground_state": {"method": "r²SCAN", "program": "our DFT code", "energy_above_hull_meV_per_atom": 87, "magnetic_order": "antiferromagnetic"}, "notes_on_the_results": {"notes": ["Within 1.5 eV of the Fermi level the density of states, per eV and atom and averaged over about 0.1 eV, is highest (1.63) at −0.60 eV. Within 1.5 eV of the Fermi level it is lowest (0.34) at +0.50 eV."]}, "run_times": {"this_property": ["Our DFT code, r²SCAN single point with density of states (14 atoms, 567 k-points, 3,328-point k-mesh for the density of states, spin-polarised): 5.6 min on 16 vCPUs (Intel Xeon)."]}}